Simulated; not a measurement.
{"material": "amorphous Zn₄₈In₃₉Sn₁₃ oxide", "nominal_atomic_percent": {"In": 16.77, "O": 56.99, "Sn": 5.59, "Zn": 20.65}, "how_its_cells_were_made": "The learned potential PET-MAD-S 1.6 cooled 6 melts of about 100 atoms (starting temperature 2800 to 3100 K) at 61 to 68 K/ps, with its pressure corrected to DFT's, to 45% of their starting temperature, and then to 300 K in a few ps. VASP, in r²SCAN+rVV10 without spin, then relaxed each glass's atoms and volume at 0 K. Springs kept the hot anions from pairing. So fast a quench leaves more disorder than a real glass has, and the composition may really crystallise or unmix.", "cell": "Number 5 of 6. One cell's values scatter about the glass's.", "atoms_in_the_cell": {"In": 16, "O": 56, "Sn": 6, "Zn": 20}, "structure": {"method": "A learned potential's quench, last relaxed in r²SCAN+rVV10 by our DFT code.", "cubic_cell_side_angstrom": 10.715, "positions_angstrom": {"In": [[9.22, 3.9, 4.14], [1.05, 1.83, 4.36], [3.35, 1.79, 10.45], [3.78, 4.84, 7.15], [7.94, 8.1, 10.35], [2.98, 7.89, 5.51], [5.66, 6.0, 4.54], [4.56, 7.54, 1.89], [7.05, 0.89, 4.4], [1.62, 5.69, 3.83], [0.45, 7.49, 8.19], [6.08, 2.12, 1.47], [7.62, 8.49, 2.76], [2.86, 9.75, 8.08], [5.48, 4.79, 10.02], [6.84, 3.65, 6.54]], "O": [[4.76, 0.59, 0.77], [2.33, 5.68, 5.81], [8.02, 4.16, 2.4], [3.65, 6.8, 3.77], [8.29, 2.36, 5.29], [10.2, 5.62, 7.53], [5.84, 1.57, 6.13], [10.44, 2.86, 2.74], [6.3, 6.69, 2.73], [7.53, 5.89, 7.5], [7.19, 5.89, 10.35], [2.57, 3.87, 3.23], [1.11, 5.74, 1.87], [3.75, 8.95, 9.85], [6.08, 9.75, 3.72], [8.16, 7.8, 4.74], [9.25, 9.81, 3.24], [2.77, 2.08, 5.59], [2.12, 4.0, 8.06], [1.66, 0.6, 2.87], [4.02, 6.03, 0.59], [1.92, 3.2, 0.32], [9.09, 9.9, 10.64], [6.34, 8.72, 0.97], [0.98, 8.5, 4.58], [7.46, 2.94, 0.04], [3.35, 9.19, 2.21], [0.4, 1.8, 8.3], [8.42, 3.15, 7.89], [4.64, 3.35, 0.56], [8.89, 7.23, 1.54], [4.58, 6.1, 8.58], [5.05, 1.66, 3.47], [3.41, 1.08, 8.45], [3.61, 9.82, 6.1], [5.36, 3.59, 8.18], [1.67, 0.46, 10.66], [0.08, 3.13, 5.71], [1.41, 6.37, 9.84], [10.56, 0.45, 5.61], [2.46, 7.73, 7.55], [4.98, 4.29, 5.48], [9.75, 8.14, 6.74], [6.69, 8.64, 8.75], [7.6, 5.04, 5.07], [10.31, 5.63, 4.68], [5.3, 7.46, 6.0], [9.97, 4.61, 10.56], [7.72, 1.3, 2.41], [10.02, 1.53, 0.44], [0.83, 9.55, 8.62], [8.95, 0.51, 8.27], [6.31, 0.55, 9.06], [9.66, 7.2, 9.66], [7.85, 10.19, 5.88], [0.82, 8.63, 1.16]], "Sn": [[0.04, 6.87, 0.66], [9.19, 3.23, 1.08], [9.79, 9.34, 5.13], [9.65, 1.84, 6.85], [10.56, 0.24, 9.6], [8.91, 6.38, 6.05]], "Zn": [[2.4, 9.45, 0.45], [7.75, 1.85, 9.24], [3.24, 7.02, 9.64], [1.07, 1.78, 1.45], [9.05, 0.12, 1.6], [1.06, 4.36, 9.69], [4.52, 10.62, 2.66], [3.96, 3.13, 4.24], [1.36, 9.36, 2.9], [4.2, 0.76, 5.48], [0.84, 4.68, 6.59], [7.56, 5.76, 1.53], [5.52, 9.87, 10.24], [6.48, 8.85, 5.44], [7.43, 10.12, 7.8], [5.21, 1.64, 7.96], [2.85, 4.59, 1.38], [8.77, 5.29, 9.02], [2.07, 2.14, 7.43], [6.06, 7.11, 7.83]]}}, "density": {"method": "The volume that VASP's r²SCAN+rVV10 gave after the learned potential's quench.", "known_error": "It was 4% from the measured density (root mean square) in 45 oxide glasses and dense films.", "g_per_cm3": 6.41}, "thermal_conductivity": {"method": "Calculated by the harmonic theory of Allen and Feldman, in r²SCAN+rVV10 without spin, by our plane-wave PAW DFT code. That relaxed the cell's atoms again at its volume, to 0.003 eV/Å, and found its force constants by perturbation theory, at 500 eV and Γ. They were interpolated to 4×4×4 wavevectors, with the long-ranged forces of the Born charges. A mode's diffusivity sums its couplings to the others by the heat flux, and we gave that sum's delta function a Gaussian's standard deviation of 0.99 meV, which is four spacings of the lower half of the modes. The modes have Bose–Einstein statistics, and the structure is frozen at every temperature. Anharmonicity, the long free paths of sound waves, any electrons' heat and a film's interfaces are left out.", "known_error": "It usually reads low, and it failed its check on films. For about 55 bulk oxide glasses at room temperature, it gave a median 0.8 of the measured value, and 0.65 to 1.1 for eight in ten. About a quarter of those were measured as diffusivities, which we multiplied by our own heat capacities. For 19 oxide and nitride films the median was 0.8 too, but that range was 0.5 to 1.6, and it predicted the changes between one laboratory's films no better than assuming none. In–Zn and In–Ga–Zn oxides read 0.45 to 0.75, and no oxide of Hf or Zr could be checked. Other temperatures are nearly unchecked, and the cold values can be much lower still, as Si₃N₄'s was at 100 K.", "at_300_k_w_per_m_k": 0.813, "along_x_y_and_z_at_300_k_w_per_m_k": [0.769, 0.787, 0.882], "by_temperature_w_per_m_k": {"100 K": 0.458, "150 K": 0.601, "200 K": 0.699, "250 K": 0.767, "300 K": 0.813, "400 K": 0.868, "500 K": 0.897, "600 K": 0.915}}, "dielectric_response": {"method": "Perturbation theory in r²SCAN+rVV10 by our DFT code, on a shifted 2×2×2 mesh, with the ions' part from the harmonic modes at Γ. One soft mode can dominate that part in a cell.", "known_error": "These weren't themselves checked against measurements. In 356 oxide cells both constants were a median 2% above those of a method in VASP, whose static constant erred by about 25% against measured oxides. That one was 1.6 to 1.8 times too high for five of nine films with much La or Zr, and only 0.4 to 0.6 of the four highest measured constants, those of Nb₂O₅, SrTa₂O₆, LaLuO₃ and a bismuth borate.", "electronic_dielectric_constant": 4.45, "static_dielectric_constant": 14.5, "mean_born_charges_e": {"In": 3.24, "O": -2.12, "Sn": 4.04, "Zn": 2.14}}, "run_times": ["r²SCAN+rVV10 relaxation, perturbation theory with a field and Allen–Feldman sums in our DFT code (98 atoms): 572 s on 16 vCPUs (AMD EPYC)."]}